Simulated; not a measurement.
{"formula": "HfZrO4", "space_group": "Cmmm", "property": "a dopant's or impurity's charge states, levels and formation energy", "of": {"defect": "Se on O's site", "site": ["O", "4j", 0, 0.1935, 0.5]}, "series": ["Guests on O's site in HfZrO4 (Cmmm)", "Se on O's site in different crystals"], "results": {"r²SCAN": {"method": {"name": "r²SCAN supercell at one k-point, searched from several starting structures in PBEsol, corrected for its size, and set against HSE06's band edges, with the energies of the states that are stable or nearly so from a larger supercell of 144 atoms", "program": "VASP 6.6.1 for the supercells and the alignment of the band edges, and our DFT code for the host's permittivities, gap in HSE06 and competing phases, with our own scripts for the search, the relaxations and the size correction", "known_error": "As it's run here, against 16 measured levels of s and p elements on a site (12 in Si or Ge), this method was 0.09 eV off on average, or 7% of the gap (34% at worst), where guessing mid-gap is 31% off. That passed our mark. It gave no value for 2 more. The tests of the method as it's run here weren't blind: the calculation, and our rules for which values count, were refined after results on those cases had been seen, though nothing was fitted to them. Formation energies were checked only for 8 interstitial 3d metals in Si, and were 0.43 eV (16%) from measured ones on average, and mostly too low.", "formation_energies": "They are VASP's, all lowered by 0.11 eV, which is our DFT code's difference from it on single points at a charge of 0, each with its own elements. That is because VASP's PAW files here are lighter. At a charge of +6 the shifted energy still lies about 0.33 eV above our DFT code's."}, "values": {"host_band_gap_in_HSE06_eV": 5.3, "stable_charges": [6, 4, 0], "further_charges_may_be_stable": true, "transition_levels": [{"charges": "+6/+4", "above_valence_band_eV": 1.48, "below_conduction_band_eV": 3.82}, {"charges": "+4/0", "above_valence_band_eV": 2.02, "below_conduction_band_eV": 3.28}], "formation_energy_with_fermi_level_at_valence_band_top_eV": {"+6": -8.26, "+5": -6.48, "+4": -5.31, "+3": -2.31, "+2": -0.66, "+1": 1.1, "0": 2.77}, "formation_energy_with_fermi_level_in_mid_gap_eV": 2.77, "growth_for_these_energies": {"favours_the_defect": "most", "chemical_potentials_from_elements_at_0_K_eV": {"Se": -0.21, "O": -3.46}, "in_equilibrium_with": ["the phases into which the crystal would decompose, in its place", "solid ZrSe₂ from the Materials Project", "solid ZrO₂ from the Materials Project"]}, "capture_of_a_carrier": {"charge_before": 6, "captures": "electron", "zero_phonon_line_eV": 3.52, "relaxation_energy_eV": 2.11, "mean_phonon_energy_meV": 45, "huang_rhys_factor": 46.9, "classical_barrier_to_nonradiative_capture_eV": 0.23, "emission_peak_if_radiative_eV": 1.41, "emission_width_at_300_K_eV": 0.87}}, "bader_charges": {"method": "Bader's partition of r²SCAN's density in our DFT code, on VASP's structures and spins, in units of e. They are usually much smaller than formal charges.", "by_the_cell's_charge": {"+6": {"guest": 2.09, "atom_that_it_replaces": -1.37, "nearest_neighbours": [{"element": "O", "count": 3, "mean_charge": -1.2, "in_the_perfect_crystal": -1.36}]}, "+4": {"guest": 1.04, "atom_that_it_replaces": -1.37, "nearest_neighbours": [{"element": "O", "count": 2, "mean_charge": -1.21, "in_the_perfect_crystal": -1.37}]}, "0": {"guest": -1.08, "atom_that_it_replaces": -1.37, "nearest_neighbours": [{"element": "Hf", "count": 2, "mean_charge": 2.63, "in_the_perfect_crystal": 2.75}, {"element": "Zr", "count": 2, "mean_charge": 2.63, "in_the_perfect_crystal": 2.71}, {"element": "O", "count": 6, "mean_charge": -1.35, "in_the_perfect_crystal": -1.36}]}}}, "second_code": {"method": "Our DFT code repeated the stable states in r²SCAN as single points on VASP's structures and spins, with its own PAW files and its own energies of the elements. It then searched each for a lower electronic state, with the spin free and the atoms held. The structures, the band edges, any change in a larger supercell and any hydrogen-like estimate are taken from the first calculation, so those aren't checked.", "levels_above_valence_band": {"(+6/+4)": {"VASP_eV": 1.48, "dft_eV": 1.54, "difference_as_percent_of_the_gap": 1.3}, "(+4/0)": {"VASP_eV": 2.02, "dft_eV": 2.07, "difference_as_percent_of_the_gap": 0.9}}, "formation_energy_from_the_elements_in_mid_gap": {"VASP_eV": 6.13, "dft_eV": 6.02, "difference_as_percent": -1.8}, "search_by_charge": {"+6": "It found no state more than 0.05 eV lower.", "+4": "It found no state more than 0.05 eV lower.", "0": "It found no state more than 0.05 eV lower."}}, "g0w0": {"method": "Our DFT code ran G₀W₀ from r²SCAN, without spin–orbit coupling, on the host's own cell, with a k-mesh of 5×3×3, and on the defect's closed shells, with the supercell's 72 sites and one k-point. A closed shell's quasiparticle gives the level with the atoms held, and our own code corrects that for the cell's size, taking its charge as a point. VASP's energy of the relaxation that follows is added where an electron leaves, and subtracted where one arrives. A level that takes several electrons at once is the mean of its steps. These levels weren't converged in the cell's size or checked against measurements, and a d or f level can depend strongly on the functional from which G₀W₀ starts.", "host's_gap_eV": 5.73, "levels": {"(+6/+4)": {"r²SCAN's_level_as_percent_of_HSE06's_gap": 28, "G₀W₀'s_level_above_its_valence_band_eV": 1.54, "as_percent_of_its_gap": 27, "steps": [{"from_charge": 6, "to_charge": 5, "G₀W₀'s_level_with_the_atoms_held_eV": 4.03, "r²SCAN's_relaxation_energy_in_the_first_supercell_eV": 2.3, "change_in_a_larger_supercell_eV": 0.29}, {"from_charge": 4, "to_charge": 5, "G₀W₀'s_level_with_the_atoms_held_eV": 0.18, "r²SCAN's_relaxation_energy_in_the_first_supercell_eV": 0.87, "change_in_a_larger_supercell_eV": 0.01}]}, "(+4/0)": {"r²SCAN's_level_as_percent_of_HSE06's_gap": 38, "G₀W₀'s_level_above_its_valence_band_eV": 2.16, "as_percent_of_its_gap": 38, "steps": [{"from_charge": 4, "to_charge": 3, "G₀W₀'s_level_with_the_atoms_held_eV": 4.9, "r²SCAN's_relaxation_energy_in_the_first_supercell_eV": 1.68, "change_in_a_larger_supercell_eV": 0.09}, {"from_charge": 2, "to_charge": 3, "G₀W₀'s_level_with_the_atoms_held_eV": 0.41, "r²SCAN's_relaxation_energy_in_the_first_supercell_eV": 1.43, "change_in_a_larger_supercell_eV": -0.21}, {"from_charge": 2, "to_charge": 1, "G₀W₀'s_level_with_the_atoms_held_eV": 4.13, "r²SCAN's_relaxation_energy_in_the_first_supercell_eV": 2.03, "change_in_a_larger_supercell_eV": -0.09}, {"from_charge": 0, "to_charge": 1, "G₀W₀'s_level_with_the_atoms_held_eV": 0.67, "r²SCAN's_relaxation_energy_in_the_first_supercell_eV": 0.97, "change_in_a_larger_supercell_eV": 0.06}]}}}}, "HSE06": {"method": {"name": "HSE06 supercell at one k-point, with the atoms relaxed from where r²SCAN left them after a search in PBEsol, and corrected for its size, with r²SCAN's changes of energy in a larger supercell of 144 atoms", "program": "Our DFT code, after the semilocal runs in VASP 6.6.1, with our own scripts for the search, the relaxations and the size correction", "known_error": "As it's run here, against 18 measured levels of s and p elements on a site (13 in Si or Ge), this method was 0.08 eV off on average, or 9% of the gap (36% at worst), and mostly too high, where guessing mid-gap is 32% off. That passed our mark. The tests of the method as it's run here weren't blind: the calculation, and our rules for which values count, were refined after results on those cases had been seen, though nothing was fitted to them."}, "values": {"host_band_gap_eV": 5.36, "stable_charges": [6, 4, 0], "further_charges_may_be_stable": true, "transition_levels": [{"charges": "+6/+4", "above_valence_band_eV": 1.57, "below_conduction_band_eV": 3.79}, {"charges": "+4/0", "above_valence_band_eV": 2.16, "below_conduction_band_eV": 3.2}]}}, "DD-RSH-CAM": {"method": {"name": "DD-RSH-CAM supercell at one k-point, with the atoms relaxed from where r²SCAN left them after a search in PBEsol, and corrected for its size, with r²SCAN's changes of energy in a larger supercell of 144 atoms", "program": "Our DFT code, after the semilocal runs in VASP 6.6.1, with our own scripts for the search, the relaxations and the size correction", "known_error": "As it's run here, against 16 measured levels of s and p elements on a site (13 in Si or Ge), this method was 0.10 eV off on average, or 10% of the gap (42% at worst), and mostly too high, where guessing mid-gap is 31% off. That passed our mark. It gave no value for 2 more. The tests of the method as it's run here weren't blind: the calculation, and our rules for which values count, were refined after results on those cases had been seen, though nothing was fitted to them."}, "values": {"host_band_gap_eV": 6.52, "stable_charges": [6, 4, 0], "further_charges_may_be_stable": true, "transition_levels": [{"charges": "+6/+4", "above_valence_band_eV": 2.32, "below_conduction_band_eV": 4.2}, {"charges": "+4/0", "above_valence_band_eV": 2.93, "below_conduction_band_eV": 3.59}]}}}, "agreement": "The functionals r²SCAN, HSE06 and DD-RSH-CAM agree that this defect can turn positive (a donor level), and that it is stable at a charge of +6, +4 and 0. A level counts here however deep it is, and needn't dope the crystal. Further charges may be stable in each. Of the levels that can be compared, (+6/+4) differs most: r²SCAN, HSE06 and DD-RSH-CAM put it 28%, 29% and 36% of the way up their gaps, and differ by 8% of the gap. These results aren't independent: the hybrids start from r²SCAN's structures and spins, or from each other's, and try no other charge, and r²SCAN takes HSE06's band edges.", "formation_energy_from_the_elements_in_mid_gap": {"about": "The guest comes from its element at 0 K, and any atom that it replaces returns to its own, so no compound limits their chemical potentials. The Fermi level is in the middle of HSE06's gap, and each method has its own lowest charge there. The elements have r²SCAN's structures and magnetic orders in each method, but for weak moments and moves worth under 0.05 eV, and any change that r²SCAN found in a larger supercell is added in each. Unless it's noted otherwise, the r²SCAN and rev-vdW-DF2 values are VASP's, shifted by our DFT code's difference from it on single points in r²SCAN. The HSE06 value comes from the same code and supercells as its levels, with no dispersion forces. The rev-vdW-DF2 value comes from single points in VASP on r²SCAN's structures and spins, at each charge within 0.5 eV of the lowest in r²SCAN. HSE06's and rev-vdW-DF2's formation energies haven't been checked against measurements.", "r²SCAN": {"program": "VASP, shifted towards our DFT code", "charge": 0, "energy_eV": 6.02}, "HSE06": {"program": "our DFT code", "charge": 0, "energy_eV": 5.91, "by_charge_with_fermi_level_at_valence_band_top_eV": {"+6": -5.89, "+4": -2.74, "0": 5.91}}, "rev-vdW-DF2": {"program": "VASP, shifted towards our DFT code", "charge": 0, "energy_eV": 5.98}, "agreement": {"on_the_sign": "they agree", "spread_eV": 0.11, "spread_as_percent_of_the_mean_size": 2}}, "explaining_quantities": {"about": "These are for the first supercell, and the charges that came out stable, except those whose energy is only an estimate. Each functional relaxes from the last one's structure, and stops once it's predicted to gain under 8 meV more (16 in r²SCAN, after its first step), so distances may be a few hundredths of an Å off its own minimum, or still the last one's. One k-point can split bonds that should be equal, by as much as 6% for a soft centre in a narrow gap, and so a splitting of that size doesn't show a real distortion. A guest's move off its site may be false too. Orbitals are Kohn–Sham ones at the supercell's one k-point, which misses the band edges, and count from that functional's own valence-band top with no correction for the cell's charge, so they aren't transition levels. The nearest atoms needn't all be bonded.", "host_band_edges_on_r²SCAN's_structure_with_the_mean_potentials_aligned": {"r²SCAN": {"valence_band_top_eV": 0.0, "conduction_band_bottom_eV": 4.17}, "HSE06": {"valence_band_top_eV": -0.7, "conduction_band_bottom_eV": 4.59}}, "host_static_permittivity_in_r²SCAN_principal_values": [27.3, 30.3, 32.2], "r²SCAN": {"moments_and_shares": "within VASP's atomic spheres", "nearest_atoms_of_the_replaced_atom_Å": {"Hf": [2.09, 2.09], "Zr": [2.11]}, "by_charge": {"+6": {"nearest_atoms_Å": {"O": [1.68, 1.7, 1.82]}, "guest_off_its_site_Å": 1.74, "largest_move_of_a_host_atom_Å": 2.03, "the_cell's_moment_μB": 0, "highest_filled_orbital": {"eV": -0.26, "percent_on_the_guest": 0}, "lowest_empty_orbital": {"eV": 3.13, "percent_on_the_guest": 40}}, "+4": {"nearest_atoms_Å": {"O": [1.76, 1.77], "Hf": [2.7]}, "guest_off_its_site_Å": 1.66, "largest_move_of_a_host_atom_Å": 1.93, "the_cell's_moment_μB": 0, "highest_filled_orbital": {"eV": 0.68, "percent_on_the_guest": 39}, "lowest_empty_orbital": {"eV": 3.83, "percent_on_the_guest": 28}}, "0": {"nearest_atoms_Å": {"Zr": [2.49, 2.89], "Hf": [2.53, 2.53], "O": [2.85, 2.86, 2.88, 2.88, 2.9, 2.95]}, "guest_off_its_site_Å": 0.67, "largest_move_of_a_host_atom_Å": 0.36, "the_cell's_moment_μB": 0, "highest_filled_orbital": {"eV": 0.57, "percent_on_the_guest": 45}, "lowest_empty_orbital": {"eV": 4.38, "percent_on_the_guest": 0}}}}, "HSE06": {"moments_and_shares": "Hirshfeld's and Voronoi's, in our DFT code", "nearest_atoms_of_the_replaced_atom_Å": {"Hf": [2.1, 2.1], "Zr": [2.11]}, "by_charge": {"+6": {"nearest_atoms_Å": {"O": [1.66, 1.68, 1.77]}, "guest_off_its_site_Å": 1.74, "largest_move_of_a_host_atom_Å": 2.01, "the_cell's_moment_μB": 0, "highest_filled_orbital": {"eV": -0.25, "percent_on_the_guest": 0}, "lowest_empty_orbital": {"eV": 4.43, "percent_on_the_guest": 35}}, "+4": {"nearest_atoms_Å": {"O": [1.74, 1.75], "Hf": [2.71]}, "guest_off_its_site_Å": 1.67, "largest_move_of_a_host_atom_Å": 1.92, "the_cell's_moment_μB": 0, "highest_filled_orbital": {"eV": 0.92, "percent_on_the_guest": 43}, "lowest_empty_orbital": {"eV": 5.06, "percent_on_the_guest": 25}}, "0": {"nearest_atoms_Å": {"Zr": [2.5, 2.87], "Hf": [2.54, 2.54], "O": [2.83, 2.83, 2.86, 2.86, 2.91, 2.92]}, "guest_off_its_site_Å": 0.7, "largest_move_of_a_host_atom_Å": 0.36, "the_cell's_moment_μB": 0, "highest_filled_orbital": {"eV": 0.87, "percent_on_the_guest": 51}, "lowest_empty_orbital": {"eV": 5.53, "percent_on_the_guest": 1}}}}, "DD-RSH-CAM": {"moments_and_shares": "Hirshfeld's and Voronoi's, in our DFT code", "nearest_atoms_of_the_replaced_atom_Å": {"Hf": [2.09, 2.09], "Zr": [2.11]}, "by_charge": {"+6": {"nearest_atoms_Å": {"O": [1.65, 1.67, 1.75]}, "guest_off_its_site_Å": 1.75, "largest_move_of_a_host_atom_Å": 2.0, "the_cell's_moment_μB": 0, "highest_filled_orbital": {"eV": -0.25, "percent_on_the_guest": 0}, "lowest_empty_orbital": {"eV": 5.59, "percent_on_the_guest": 34}}, "+4": {"nearest_atoms_Å": {"O": [1.73, 1.73], "Hf": [2.72]}, "guest_off_its_site_Å": 1.68, "largest_move_of_a_host_atom_Å": 1.9, "the_cell's_moment_μB": 0, "highest_filled_orbital": {"eV": 1.17, "percent_on_the_guest": 46}, "lowest_empty_orbital": {"eV": 6.19, "percent_on_the_guest": 24}}, "0": {"nearest_atoms_Å": {"Zr": [2.5, 2.9], "Hf": [2.54, 2.54], "O": [2.83, 2.83, 2.87, 2.87, 2.91, 2.92]}, "guest_off_its_site_Å": 0.7, "largest_move_of_a_host_atom_Å": 0.36, "the_cell's_moment_μB": 0, "highest_filled_orbital": {"eV": 1.15, "percent_on_the_guest": 54}, "lowest_empty_orbital": {"eV": 6.69, "percent_on_the_guest": 2}}}}}, "structure": {"host": {"relaxed_in": "r²SCAN", "relaxed_by": "our DFT code", "cell": {"a": 6.855, "b": 6.871, "c": 3.238}, "sites": [["Hf", "2a", 0, 0, 0], ["Zr", "2c", 0.5, 0, 0.5], ["O", "4g", 0.3043, 0, 0], ["O", "4j", 0, 0.1935, 0.5]], "starting_structure": "a calculated one from the Materials Project"}, "defect_in_r²SCAN": {"supercell_vectors_Å": [[6.855, -6.871, 0.0], [-6.855, -6.871, 0.0], [0.0, 0.0, -9.715]], "the_16_nearest_atoms_from_the_guest_by_charge_Å": {"+6": [["O", -1.38, -0.95, 0.06], ["O", 0.48, 0.18, 1.62], ["O", -0.64, 1.7, -0.09], ["O", 1.94, 2.06, -0.01], ["O", 2.92, -0.9, 0.0], ["Zr", 0.84, 2.41, 1.77], ["O", 0.81, -2.56, -1.59], ["Zr", 0.8, 2.54, -1.68], ["O", 0.85, -2.61, 1.56], ["Hf", 2.06, -2.63, -0.04], ["O", -2.75, 0.92, 1.72], ["O", -2.79, 0.91, -1.68], ["Hf", -2.86, 1.96, 0.02], ["Hf", 0.72, -1.32, 3.18], ["Zr", -2.87, -1.22, -1.69], ["O", -1.31, -1.18, -3.12]], "+4": [["O", -1.68, -0.52, 0.1], ["O", 0.18, 0.63, 1.65], ["Hf", 1.65, -2.13, 0.1], ["O", 2.67, -0.45, 0.1], ["O", 0.53, -2.18, -1.59], ["O", 0.56, -2.23, 1.8], ["O", -1.03, 2.8, 0.13], ["O", 1.66, 2.61, 0.11], ["Zr", 0.32, 2.88, -1.48], ["Zr", 0.34, 2.81, 1.78], ["Hf", 0.44, -0.79, 3.26], ["Hf", 0.44, -0.98, -3.29], ["O", -1.6, -0.72, -3.06], ["Zr", -3.1, -0.73, -1.57], ["Zr", -3.09, -0.72, 1.8], ["O", -3.07, 1.41, -1.55]], "0": [["Zr", 0.81, 2.36, 0.01], ["Hf", 0.72, -1.69, -1.73], ["Hf", 0.72, -1.69, 1.74], ["O", -1.43, -1.75, -1.75], ["O", -1.43, -1.75, 1.75], ["O", -0.69, 2.26, -1.65], ["O", -0.68, 2.26, 1.65], ["Zr", -2.56, -1.35, 0.0], ["O", 0.75, -2.8, 0.0], ["O", -2.85, 0.75, 0.0], ["O", 0.65, -0.14, -3.18], ["O", 0.65, -0.13, 3.18], ["O", 2.02, 2.08, -1.62], ["O", 2.02, 2.08, 1.63], ["O", 2.75, -1.45, -1.61], ["O", 2.75, -1.45, 1.62]]}}}, "notes": {"on all the methods": ["Charges from +6 to −2 were calculated, in a supercell of 72 atoms whose images lie 9.7 Å apart. There, at one mean-value k-point, away from Γ, VASP relaxed 151 defect structures with PBEsol, and then, with r²SCAN, the best at each charge that the defect held. A relaxation stops, often at its first step in the second functional, once it is predicted to gain under 4 meV more in the first or 8 meV in the second (16 after its first step), and that gain is counted. One that runs out of steps may have up to 50 meV left. The size correction (after Kumagai and Oba) uses a static permittivity of 27 to 32 by axis. Of the structures in PBEsol, 44 began from random distortions on the reported site, at charges of +6, +5, +4, +1 and 0. Where PBEsol left other forms near the best there, the lowest few were relaxed in r²SCAN too. Last, 15 in PBEsol began from the best structure of a nearby charge. That stage, with its finds carried to nearby charges, lowered the first supercell's own state by 0.52 eV at +6, 0.34 eV at +5, 0.12 eV at +4 and 0.10 eV at +3. Since the first supercell's size can decide between close structures, one more of them, at a charge of +4, was relaxed in r²SCAN in a larger one too. No clearly lower state came of that. Each of two sites of O had its own search through the charges. The numbers here are for the site O2, on which the defect costs least in r²SCAN, to within 0.1 eV, in mid-gap.", "The levels on the other site are only for information, and are from r²SCAN's energies in the first supercell, counted from HSE06's valence-band top. On O1 it costs 0.15 eV more in mid-gap, and has (+6/+4) at 1.19 eV; (+4/0) at 2.11 eV.", "No charge more positive than +6 was calculated, though it may reach one, so a level may be missing, and the formation energy too high.", "An electron that might trap itself beside it wasn't sought.", "Only the nearest neighbours are listed, so longer bonds may be left out.", "An element's sites are numbered in the order in which the structure lists them.", "Every value leaves out spin–orbit coupling, which in r²SCAN hardly changes the host's gap.", "The host was relaxed with its symmetry kept. On a coarser k-mesh that both codes took, VASP's gap with the supercell's PAW files differs from our DFT code's in HSE06 by −0.014 eV (−0.3%), and in DD-RSH-CAM by −0.007 eV (−0.1%).", "DD-RSH-CAM's share of exact exchange comes from the electronic permittivity in r²SCAN, and wasn't made self-consistent. Fitted to the screening in the random-phase approximation on r²SCAN's bands, its inverse range is 1.44 Å⁻¹.", "The search can still miss a lower structure. In 91 settled defects of a random sample, twelve further random starting structures at each charge that they held lowered the least energy at some Fermi level by over 0.1 eV in 11, in r²SCAN's first supercell. The median of those falls was 0.4 eV (17% of the gap), and the largest 1.9 eV. Counting unstable charges too, 27 of 424 states fell by over 0.1 eV. This record's values include no such further random structures.", "At a charge of +5, +4 and +3, the stage with random starts replaced the search's earlier state, for a gain of under 0.5 eV. That earlier state may not have gone on to any larger supercell or hybrid, where it could be the lower. ", "To scale any error here, 0.1 eV is 1.9% of this crystal's gap in HSE06. The tests and other runs of ours that the methods' notes cite mostly used earlier builds of the programs."], "on r²SCAN": ["Aligned by the mean electrostatic potential, HSE06's valence-band top lies 0.70 eV below r²SCAN's, and its conduction-band bottom 0.42 eV above r²SCAN's, whose gap is 4.17 eV with the supercell's settings. Unless it is said below, a deep level stays put while those edges move, so its depth changes by that edge's shift.", "With r²SCAN, VASP also relaxed the states that are stable or nearly so in a larger supercell, of 144 atoms whose images lie 13.7 Å apart, and corrected them likewise. That changed their energies by −0.16 eV at +6, +0.13 eV at +5, +0.14 eV at +4, +0.22 eV at +3, +0.02 eV at +2, −0.08 eV at +1 and −0.02 eV at 0. The results include those changes, while the structures are the first cell's. Any other charge takes the change of the nearest one that was repeated. Counting from the valence-band top, the first cell alone gave (+6/+4) at 1.33 eV; (+4/0) at 2.06 eV. A still larger cell might move (+6/+4) by up to as much again, either way.", "The level (+6/+4) takes more than one electron at once (negative U), and there the charge +5 lies 0.30 eV higher. The level (+4/0) takes more than one electron at once (negative U), and there the charge +3 lies 0.98 eV higher, +2 lies 0.61 eV higher and +1 lies 0.35 eV higher.", "At a charge of 0, it has 2 Zr at 2.49 to 2.89 Å, 2 Hf at 2.53 Å and 6 O at 2.85 to 2.95 Å, where O had 2 Hf at 2.10 Å, 1 Zr at 2.11 Å and 5 O at 2.66 to 2.98 Å, and lies 0.7 Å off the site. At a charge of +4, it has 2 O at 1.77 Å, where O had 2 Hf at 2.10 Å and 1 Zr at 2.11 Å (of which 2 Hf are now 2.70 to 3.47 Å away and 1 Zr is now 3.25 Å away), and lies 1.7 Å off the site, and one Hf atom has moved 1.9 Å away from the defect's site. At a charge of +6, it has 3 O at 1.68 to 1.82 Å, where O had 2 Hf at 2.10 Å and 1 Zr at 2.11 Å (of which 2 Hf are now 3.35 to 3.73 Å away and 1 Zr is now 3.15 Å away), and lies 1.7 Å off the site, and one Hf atom has moved 2.0 Å away from the defect's site.", "At a charge of +2 it or the atoms near it can rearrange, but the best such structure that was found misses being stable by 0.61 eV where it comes nearest: it has 1 O at 1.86 Å, where O had 2 Hf at 2.10 Å and 1 Zr at 2.11 Å (of which 2 Hf are now 2.60 to 2.97 Å away and 1 Zr is now 2.58 Å away), and lies 1.0 Å off the site.", "These energies put the crystal 53 meV per atom above its competing phases of other formulas, so it is taken as level with them, which narrows the chemical potentials' range or fixes them.", "At a charge of +6 the defect can capture an electron from the conduction-band bottom, which frees 3.52 eV. The atoms then move, by 6.2 amu^½ Å in mass-weighted distance, and give 2.11 eV to phonons, so the emission peaks at 1.41 eV. That relaxation includes its change of −0.19 eV from the first supercell to the larger one in r²SCAN, since that cell changed the two charges' energies unequally. Of the first supercell's 2.30 eV, 0.34 eV is the correction for the cell's size, mostly for the ions' polarisation beyond it. The motion and its forces are only those within the cell. By the forces that set off that motion, the phonons' mean energy is 45 meV, and so the Huang–Rhys factor is 47. That makes the band 0.73 eV wide at half its height in the cold, and 0.87 eV at 300 K. The two states' parabolas cross 0.23 eV up, which is the classical barrier to capture without light. Any error in HSE06's gap passes into these energies. This capture is at the level (+6/+5), 1.78 eV above the valence-band top and 3.52 eV below the conduction-band bottom. That isn't among the levels above, since the state at a charge of +5 misses being stable by 0.30 eV where it comes nearest. In that state, with one unpaired electron and 48% of the atoms' spin on one Se, it has 2 O at 1.71 Å, where O had 2 Hf at 2.10 Å and 1 Zr at 2.11 Å (of which 2 Hf are now 2.90 to 3.54 Å away and 1 Zr is now 3.33 Å away), and lies 1.7 Å off the site, and one Hf atom has moved 2.1 Å away from the defect's site. Stiff modes rule the phonons' mean energy, so the Huang–Rhys factor is a lower bound. The electron is taken from its band's edge, though by this method it first traps itself in this crystal, by 0.37 eV, which would lower the zero-phonon line by as much. In our tests of an earlier version of this method in GaN, emission peaks were 0.15 to 0.9 eV too low, or 4 to 26% of its gap.", "At a charge of +6 the correction for the cell's size is 2.9 eV. It takes the charge as a point, and hasn't been tested here at so high a charge, so what rests on that state is less sure than usual.", "O₂ is taken as no richer than at 1000 K and 1 bar, and all else is at 0 K. With the Fermi level less than 1.38 eV above the valence-band top its energy is below zero, so it would form until it had pushed the Fermi level back. No growth is in equilibrium with so unstable a crystal. ", "The size correction reaches 2.9 eV in the first supercell, so the energy at a charge of +6 and +5 is less sure. HSE06 often makes so wide a gap too narrow, by a few tenths of an eV or, in the widest, by over 2 eV, so levels may lie further from one edge or both than is given, and one just inside the true gap may be missed. The edges' error also passes into the formation energies of charged states, and of those with a shallow or localised carrier.", "The chemical potentials rest on energies at 0 K in r²SCAN, by our DFT code, of the elements, the host and any competing phases, each relaxed within its symmetry and searched for lower magnetic states in small cells. Those phases were picked from lists of known and predicted crystals by earlier calculations and learned potentials' estimates, so one may have been missed. Unmeasured cells that seem to be only the host with a little of the guest weren't counted.", "The formation energy depends only on the difference between the two chemical potentials, and other pairs may give the same."], "on HSE06": ["Our DFT code then relaxed the perfect cell and seven of the defect's structures in HSE06, on the same lattice. The perfect cell's atoms moved by up to 0.01 Å, which gained 0.09 eV, and the defect's structures were given the same moves beforehand. The valence-band top and the gap of 5.36 eV are HSE06's by our DFT code for the crystal's own cell, whose atoms were relaxed likewise, but on a k-mesh and with its symmetry kept. That widened the gap by 0.06 eV.", "At each structure's end our DFT code searched for a lower electronic state, with the net spin free. The atoms were held in that search, so it can miss a state that is lower only once they have moved. For the states that count it found none more than 0.03 eV lower.", "With r²SCAN, VASP also relaxed the states that are stable or nearly so in a larger supercell, of 144 atoms whose images lie 13.7 Å apart, and corrected them likewise. That changed their energies by −0.16 eV at +6, +0.13 eV at +5, +0.14 eV at +4, +0.22 eV at +3, +0.02 eV at +2, −0.08 eV at +1 and −0.02 eV at 0. HSE06 wasn't run in that cell, and its energies at those charges are given the same changes. A still larger cell might move a level by up to as much again, either way. Any other charge takes the change of the nearest one that was repeated.", "As the Fermi level rises through the gap, the defect's charge goes from +6 to +4, then 0. (+6/+4) lies 1.57 eV above the valence-band top and 3.79 eV below the conduction-band bottom. It takes more than one electron at once (negative U), and there the charge +5 lies 0.46 eV higher. (+4/0) lies 2.16 eV above the valence-band top and 3.20 eV below the conduction-band bottom. It takes more than one electron at once (negative U), and there the charge +3 lies 1.06 eV higher, +2 lies 0.71 eV higher and +1 lies 0.49 eV higher. No negative state was found to be stable in the gap.", "Counting from the valence-band top, the study from r²SCAN's energies, in HSE06's gap of 5.30 eV on r²SCAN's structure, has (+6/+4) at 1.48 eV; (+4/0) at 2.02 eV.", "At a charge of 0, it has 2 Zr at 2.50 to 2.87 Å, 2 Hf at 2.54 Å and 6 O at 2.83 to 2.92 Å, where O had 2 Hf at 2.10 Å, 1 Zr at 2.10 Å and 5 O at 2.67 to 2.97 Å, and lies 0.7 Å off the site. At a charge of +4, it has 2 O at 1.74 Å, where O had 2 Hf at 2.10 Å and 1 Zr at 2.10 Å (of which 2 Hf are now 2.71 to 3.48 Å away and 1 Zr is now 3.25 Å away), and lies 1.7 Å off the site, and one Hf atom has moved 1.9 Å away from the defect's site. At a charge of +6, it has 3 O at 1.66 to 1.77 Å, where O had 2 Hf at 2.10 Å and 1 Zr at 2.10 Å (of which 2 Hf are now 3.35 to 3.73 Å away and 1 Zr is now 3.14 Å away), and lies 1.7 Å off the site, and one Hf atom has moved 2.0 Å away from the defect's site.", "At a charge of +2 it can rearrange, but the best such structure that was found misses being stable by 0.71 eV where it comes nearest: it has 1 O at 1.83 Å, where O had 2 Hf at 2.10 Å and 1 Zr at 2.10 Å (of which 2 Hf are now 2.60 to 2.99 Å away and 1 Zr is now 2.58 Å away), and lies 1.0 Å off the site.", "The defect's own relaxation in HSE06 gained 0.04 eV at +6, 0.05 eV at +5, 0.03 eV at +4, 0.02 eV at +3, 0.02 eV at +2, 0.01 eV at +1 and 0.01 eV at 0.", "The following capture's numbers are only for information, and aren't settled, since one of its two states isn't counted as stable. At a charge of +6 the defect can capture an electron from the conduction-band bottom, which frees 3.32 eV. The atoms then move, by 6.2 amu^½ Å in mass-weighted distance, and give 2.14 eV to phonons, so the emission peaks at 1.18 eV. That relaxation includes its change of −0.19 eV from the first supercell to the larger one in r²SCAN, since that cell changed the two charges' energies unequally. Of the first supercell's 2.33 eV, 0.33 eV is the correction for the cell's size, mostly for the ions' polarisation beyond it. The motion and its forces are only those within the cell. By the forces that set off that motion, the phonons' mean energy is 48 meV, and so the Huang–Rhys factor is 45. That makes the band 0.76 eV wide at half its height in the cold, and 0.88 eV at 300 K. The two states' parabolas cross 0.16 eV up, which is the classical barrier to capture without light. Any error in HSE06's gap passes into these energies. This capture is at the level (+6/+5), 2.04 eV above the valence-band top and 3.32 eV below the conduction-band bottom. That isn't among the levels above, since the state at a charge of +5 misses being stable by 0.46 eV where it comes nearest. In that state, with one unpaired electron and 49% of the atoms' spin on one Se, it has 2 O at 1.69 Å, where O had 2 Hf at 2.10 Å and 1 Zr at 2.10 Å (of which 2 Hf are now 2.93 to 3.55 Å away and 1 Zr is now 3.32 Å away), and lies 1.7 Å off the site, and one Hf atom has moved 2.0 Å away from the defect's site.", "At a charge of +6 the correction for the cell's size is 1.7 eV. It takes the charge as a point, and hasn't been tested here at so high a charge, so what rests on that state is less sure than usual.", "HSE06 often makes so wide a gap too narrow, by a few tenths of an eV or, in the widest, by over 2 eV, so levels may lie further from one edge or both than is given, and one just inside the true gap may be missed."], "on DD-RSH-CAM": ["Our DFT code then relaxed the perfect cell and seven of the defect's structures in DD-RSH-CAM, on the same lattice. The perfect cell's atoms moved by up to 0.02 Å, which gained 0.13 eV, and the defect's structures were given the same moves beforehand. The valence-band top and the gap of 6.52 eV are DD-RSH-CAM's by our DFT code for the crystal's own cell, whose atoms were relaxed likewise, but on a k-mesh and with its symmetry kept. That widened the gap by 0.09 eV. DD-RSH-CAM's share of exact exchange falls from 100% at short range to 22% at long range, which is the inverse of the crystal's electronic permittivity, and is half way between at 0.3 Å. Where a band edge is made of d levels whose shell isn't full, DD-RSH-CAM's gap can be far too wide: by 1 to 3 eV in the monoxides from MnO to NiO (Liu et al., 2020, J. Phys.: Condens. Matter 32, 015502). In our tests it is 0.7 eV too wide in TiO₂, whose shell is empty, and in LiCoO₂, whose cobalt has no moment, it is 6.5 eV where HSE06 gives 4.2.", "At each structure's end our DFT code searched for a lower electronic state, with the net spin free. The atoms were held in that search, so it can miss a state that is lower only once they have moved. For the states that count it found none more than 0.03 eV lower.", "With r²SCAN, VASP also relaxed the states that are stable or nearly so in a larger supercell, of 144 atoms whose images lie 13.7 Å apart, and corrected them likewise. That changed their energies by −0.16 eV at +6, +0.13 eV at +5, +0.14 eV at +4, +0.22 eV at +3, +0.02 eV at +2, −0.08 eV at +1 and −0.02 eV at 0. DD-RSH-CAM wasn't run in that cell, and its energies at those charges are given the same changes. A still larger cell might move a level by up to as much again, either way. Any other charge takes the change of the nearest one that was repeated.", "As the Fermi level rises through the gap, the defect's charge goes from +6 to +4, then 0. (+6/+4) lies 2.32 eV above the valence-band top and 4.20 eV below the conduction-band bottom. It takes more than one electron at once (negative U), and there the charge +5 lies 0.51 eV higher. (+4/0) lies 2.93 eV above the valence-band top and 3.59 eV below the conduction-band bottom. It takes more than one electron at once (negative U), and there the charge +3 lies 1.11 eV higher, +2 lies 0.81 eV higher and +1 lies 0.56 eV higher. No negative state was found to be stable in the gap.", "Counting from the valence-band top, the study from r²SCAN's energies, in HSE06's gap of 5.3 eV, has (+6/+4) at 1.48 eV; (+4/0) at 2.02 eV. That puts (+6/+4) 3.82 eV and (+4/0) 3.28 eV below HSE06's conduction-band bottom.", "At a charge of 0, it has 2 Zr at 2.50 to 2.90 Å, 2 Hf at 2.54 Å and 6 O at 2.83 to 2.92 Å, where O had 2 Hf at 2.10 Å, 1 Zr at 2.10 Å and 5 O at 2.67 to 2.97 Å, and lies 0.7 Å off the site. At a charge of +4, it has 2 O at 1.73 Å, where O had 2 Hf at 2.10 Å and 1 Zr at 2.10 Å (of which 2 Hf are now 2.72 to 3.49 Å away and 1 Zr is now 3.26 Å away), and lies 1.7 Å off the site, and one Hf atom has moved 1.9 Å away from the defect's site. At a charge of +6, it has 3 O at 1.65 to 1.75 Å, where O had 2 Hf at 2.10 Å and 1 Zr at 2.10 Å (of which 2 Hf are now 3.38 to 3.75 Å away and 1 Zr is now 3.14 Å away), and lies 1.8 Å off the site, and one Hf atom has moved 2.0 Å away from the defect's site.", "The defect's own relaxation in DD-RSH-CAM gained 0.16 eV at +6, 0.14 eV at +5, 0.10 eV at +4, 0.08 eV at +3, 0.06 eV at +2, 0.03 eV at +1 and 0.03 eV at 0.", "At a charge of +6 the correction for the cell's size is 1.8 eV. It takes the charge as a point, and hasn't been tested here at so high a charge, so what rests on that state is less sure than usual."]}, "run_times": ["HSE06 single point, with a search for lower states, in our DFT code, 2 runs (72 atoms): 493 to 1,113 s each on 8 vCPUs (AMD EPYC, Intel Xeon).", "HSE06 relaxation, with a search for lower states, in our DFT code, 8 runs (72 atoms): 308 to 5,166 s each on 8 vCPUs (AMD EPYC, Intel Xeon).", "HSE06 band edges of the host in our DFT code (6 atoms): 9 s on 16 vCPUs (AMD EPYC).", "HSE06 relaxation of the host's own cell in our DFT code (6 atoms): 38 s on 8 vCPUs (Intel Xeon).", "HSE06 band edges of the host in our DFT code (6 atoms): 15 s on 8 vCPUs (AMD EPYC).", "DD-RSH-CAM single point, with a search for lower states, in our DFT code (72 atoms): 762 s on 8 vCPUs (AMD EPYC).", "DD-RSH-CAM relaxation, with a search for lower states, in our DFT code, 8 runs (72 atoms): 475 to 8,761 s each on 8 vCPUs (AMD EPYC, Intel Xeon).", "DD-RSH-CAM band edges of the host in our DFT code (6 atoms): 15 s on 16 vCPUs (AMD EPYC).", "DD-RSH-CAM relaxation of the host's own cell in our DFT code (6 atoms): 37 s on 8 vCPUs (AMD EPYC).", "DD-RSH-CAM band edges of the host in our DFT code (6 atoms): 45 s on 8 vCPUs (Intel Xeon).", "HSE06 single point of a reference in our DFT code, 2 runs (2 to 3 atoms): 10 to 26 s each on 8 vCPUs (AMD EPYC).", "r²SCAN single point, with a search for lower states, in our DFT code, 4 runs (72 atoms): 51 to 182 s each on 8 vCPUs (AMD EPYC, Intel Xeon).", "r²SCAN single point of a reference in our DFT code, 2 runs (2 to 3 atoms): 4 to 9 s each on 8 vCPUs (AMD EPYC).", "G₀W₀ of the host in our DFT code (6 atoms): 7 s on 16 vCPUs (AMD EPYC).", "G₀W₀ of a doped supercell in our DFT code, 4 runs (72 atoms): 71 to 175 s each on 16 vCPUs (AMD EPYC, Intel Xeon)."]}